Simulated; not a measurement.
{"formula": "CsSbO(OH)4", "space_group": "P-1", "property": "band gap under pressure", "method": {"name": "r²SCAN, from cells of slightly less and more volume with the shape and atoms relaxed, at 0 K", "program": "dft", "known_error": "In our tests of r²SCAN on nine mostly stiff crystals without moments, the gap's dE/d ln V was on average 1.0 eV from the measured one and its dE/dP 7 meV per GPa, though a soft crystal's error per GPa can be many times that."}, "notes": ["The slopes leave out spin–orbit coupling, which can change them.", "The remaining notes are on the crystal's structure and ground state.", "The gap in r²SCAN is typically 20 to 30% too narrow, by our tests."], "structure": {"cell": {"a": 6.514, "b": 6.559, "c": 7.506, "alpha": 90.54, "beta": 109.49, "gamma": 112.58}, "sites": [["Cs", "2i", 0.1684, 0.0159, 0.2868], ["Sb", "2i", 0.4603, 0.6332, 0.1423], ["O", "2i", 0.2212, 0.5579, 0.2667], ["O", "2i", 0.2477, 0.7308, 0.9358], ["O", "2i", 0.3158, 0.3251, 0.9959], ["O", "2i", 0.3321, 0.4541, 0.6331], ["O", "2i", 0.3679, 0.0573, 0.7222], ["H", "2i", 0.0833, 0.6171, 0.8752], ["H", "2i", 0.2792, 0.5216, 0.3956], ["H", "2i", 0.2733, 0.5435, 0.6886], ["H", "2i", 0.3399, 0.9484, 0.8103]], "relaxed_in": "r²SCAN", "starting_structure": "a calculated one from the Materials Project"}, "values": {"gap_slope_with_pressure_meV_per_GPa": 83.5, "gap_slope_with_log_volume_eV": -2.11, "least_direct_gap_slope_with_log_volume_eV": -1.82, "hydrostatic_bulk_modulus_GPa": 25.3}, "ground_state": {"method": "r²SCAN", "program": "dft", "energy_above_hull_meV_per_atom": 0, "band_gap_eV": 4.26, "band_gap_with_spin_orbit_eV": 4.26, "magnetic_order": "none"}, "notes_on_the_results": {"notes": ["With 2% less and more volume (steps of 0.02 in ln V), and the shape and atoms relaxed, the pressure changes by +0.54 and −0.47 GPa, which is a bulk modulus of 25.3 GPa. Each 1% of volume changes a by 0.52%, b by 0.45% and c by 0.19%, and the angles too.", "The r²SCAN gap changes by +43 meV when squeezed and by −42 meV when stretched, so dE/d ln V is −2.11 eV and dE/dP is 83.5 meV per GPa.", "The least direct gap changes by +36 meV when squeezed and by −36 meV when stretched, so its dE/d ln V is −1.82 eV and its dE/dP is 72.0 meV per GPa."]}, "run_times": {"this_property": ["r²SCAN relaxation in a fixed cell, 11 runs (22 atoms, 168 k-points): from 18 s (3 steps) to 39 s (6 steps) on 16 vCPUs (AMD EPYC), summing to 4.9 min.", "r²SCAN single point with band energies, 3 runs (22 atoms, 48 k-points, bands at 69 k-points): 8 to 9 s each on 16 vCPUs (AMD EPYC), summing to 25 s.", "Together these used 85 vCPU-minutes."]}}